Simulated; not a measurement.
{"formula": "CsLaGe2O6", "space_group": "C2/c", "property": "spin–orbit splittings at the band edges", "method": {"name": "r²SCAN with spin–orbit coupling", "program": "dft", "known_error": "In our tests on 11 semiconductors with no atom heavier than tellurium, r²SCAN's split-off energies were typically 5% under the measured ones (in Carrier and Wei, arXiv:cond-mat/0403409), while its gaps are usually too narrow, and its spin splittings have had only one test against measurement (Sakano et al., arXiv:1205.3005)."}, "notes": ["The bands, and so the gap, were made self-consistent with spin–orbit coupling, with no atom moved.", "The crystal has an inversion, which with time reversal keeps every level twofold, so no band's spins are split.", "The remaining notes are on the crystal's structure and ground state.", "The gap in r²SCAN is typically 20 to 30% too narrow, by our tests."], "values": {"r²SCAN_gap_without_the_coupling_eV": 4.31, "r²SCAN_gap_with_the_coupling_eV": 4.3, "valence_top_at": "Γ", "conduction_bottom_at": "Γ", "valence_spin_splitting_meV": 0, "valence_spin_splitting_coefficient_α_eV_Å": 0, "conduction_spin_splitting_meV": 0, "conduction_spin_splitting_coefficient_α_eV_Å": 0}, "structure": {"cell": {"a": 10.985, "b": 10.681, "c": 5.769, "beta": 100.17}, "sites": [["Cs", "4e", 0, 0.1779, 0.25], ["La", "4e", 0, 0.621, 0.25], ["Ge", "8f", 0.2242, 0.0812, 0.8045], ["O", "8f", 0.1153, 0.4357, 0.1366], ["O", "8f", 0.1541, 0.2257, 0.7595], ["O", "8f", 0.1664, 0.0072, 0.0425]], "relaxed_in": "r²SCAN", "starting_structure": "a calculated one from the Alexandria database"}, "ground_state": {"method": "r²SCAN", "program": "dft", "energy_above_hull_meV_per_atom": 45, "magnetic_order": "none"}, "notes_on_the_results": {"notes": ["Without the coupling, neither edge is a threefold level that lies clear of the other bands, so no split-off energy is given."]}, "run_times": {"this_property": ["r²SCAN+SOC single point with band energies (20 atoms, 30 k-points, with a search for the band edges over many further k-points): 37 s on 16 vCPUs (Intel Xeon)."]}}